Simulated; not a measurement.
{"formula": "CsPdHCl6", "space_group": "P-1", "property": "relaxed structure and formation energy", "method": {"name": "r²SCAN+rVV10", "program": "dft"}, "notes": ["The hull is built from a list of measured and predicted phases of these elements, in the same method. Most of those were relaxed by a learned potential and then loosely by DFT, which in a few left the potential's cell as it was.", "In our tests the cohesive energies of 22 transition metals missed by 0.4 eV per atom on average, and a compound carries its elements' errors in proportion.", "A label such as Cl1 counts that element's sites, in the structure's order.", "Our list of phases has no other structure of this formula, so none was compared.", "In our tests on compounds of Rh, Ir, Pd, Pt or Au with oxygen or a halogen, the gap in r²SCAN+rVV10 was typically 30 to 50% narrower than HSE06's, which may itself be too wide."], "caution": "Some of these results are doubtful; see the notes after them.", "structure": {"cell": {"a": 5.938, "b": 6.181, "c": 6.386, "alpha": 77.5, "beta": 77.07, "gamma": 92.42}, "sites": [["Cs", "1a", 0, 0, 0], ["Pd", "1h", 0.5, 0.5, 0.5], ["H", "1g", 0, 0.5, 0.5], ["Cl", "2i", 0.2732, 0.5528, 0.8291], ["Cl", "2i", 0.1736, 0.3313, 0.4314], ["Cl", "2i", 0.42, 0.8431, 0.3101]], "relaxed_in": "r²SCAN+rVV10", "before_relaxation": {"source": "a calculated one from the Alexandria database", "space_group": "P-1", "cell": {"a": 6.197, "b": 6.826, "c": 7.324, "alpha": 66.76, "beta": 69.91, "gamma": 75.65}, "sites": [["Cs", "1a", 0, 0, 0], ["Pd", "1h", 0.5, 0.5, 0.5], ["H", "1g", 0, 0.5, 0.5], ["Cl", "2i", 0.2005, 0.5474, 0.7875], ["Cl", "2i", 0.2409, 0.4059, 0.3843], ["Cl", "2i", 0.4165, 0.8632, 0.3044]]}}, "values": {"formation_energy_eV_per_atom": -1.02, "energy_above_hull_meV_per_atom": 45, "cohesive_energy_eV_per_atom": 2.74, "band_gap_eV": 1.26, "gap_is_direct": false, "least_direct_gap_eV": 1.31, "density_g_per_cm3": 3.39, "volume_Å3_per_atom": 24.67, "magnetic_order": "none", "dimensions_of_bonding": 3, "is_polar": false, "nearest_neighbours_Å": {"H–Cl": 1.56, "Pd–Cl": 2.33, "Cs–Cl": 3.51}, "neighbours": {"Cs": "12 Cl at 3.51 to 4.05 Å [CsCl₁₂ cuboctahedron; 4 more Cl at 4.74 to 4.87 Å]", "Pd": "6 Cl at 2.33 Å [PdCl₆ octahedron]", "H": "2 Cl at 1.56 Å (180° apart)", "Cl1": "1 Pd at 2.33 Å and 2 Cs at 3.51 and 3.55 Å", "Cl2": "1 H at 1.56 Å, 1 Pd at 2.33 Å and 2 Cs at 3.66 and 4.05 Å", "Cl3": "1 Pd at 2.33 Å and 2 Cs at 3.54 and 3.56 Å"}, "lowest_mixture_of_other_formulas": [{"formula": "Cs2PdCl6", "space_group": "Fm-3m", "share_of_atoms": 0.5, "formation_energy_eV_per_atom": -1.532, "structure_is_from": "the Materials Project"}, {"formula": "HCl", "space_group": "Cmc2_1", "share_of_atoms": 0.222, "formation_energy_eV_per_atom": -0.632, "structure_is_from": "the Materials Project"}, {"formula": "PdCl3", "space_group": "C2/c", "share_of_atoms": 0.222, "formation_energy_eV_per_atom": -0.661, "structure_is_by_analogy": true}, {"formula": "Cl2", "space_group": "Cmce", "share_of_atoms": 0.056, "formation_energy_eV_per_atom": -0.207, "structure_is_from": "the Materials Project"}], "energy_above_that_mixture_meV_per_atom": 45}, "notes_on_the_results": {"notes": ["DFT reaches this structure both by itself and after a learned potential has taken the relaxation's first steps. No distortion of lower symmetry was looked for, except any that an order of spins or orbitals brings, so the crystal may be unstable against one.", "The crystal's relaxation moved far from the starting structure.", "The formation energy is relative to bcc Cs, fcc Pd (ferromagnetic in r²SCAN+rVV10, unlike the real metal; the moments lower that metal by about 10 meV per Pd atom), H₂ molecules and Cl₂ molecules.", "No moments survive from a start with parallel spins.", "The band gap is indirect, from the zone-boundary point k = (0.5, −0.5, 0) to a point near k = (0.35, −0.43, 0.36). The least direct gap lies at a point near k = (0.33, −0.43, 0.24). Here k is in the reciprocal axes of the conventional cell."], "on_the_method": {"known_error": "On compounds with a large volume per atom in our tests, it missed measured formation enthalpies by 0.06 eV per atom and volumes by 1.7% on average. Its competing phases and elements may have used any of our builds. Put on one zero, their energies agreed within 0.13 meV per atom in nine of ten, but about one magnetic run in fifty ended in another state."}}, "run_times": {"relaxation_and_ground_state": ["The learned potential PET-MAD, first guess at the structure, which DFT may not use (9 atoms): 13 s on 4 vCPUs (AMD EPYC).", "r²SCAN+rVV10 single point, 2 runs (9 atoms, 36 k-points, spin-polarised): 21 s each on 4 vCPUs (Intel Xeon).", "r²SCAN+rVV10 single point (9 atoms, 180 k-points): 11 s on 16 vCPUs (Intel Xeon).", "r²SCAN+rVV10 relaxation, 4 runs (9 atoms): from 7 s (36 k-points, 2 steps) to 14 s (36 k-points, 8 steps) on 16 vCPUs (Intel Xeon), summing to 42 s.", "r²SCAN+rVV10 single point with band energies (9 atoms, 48 k-points, bands at 181 k-points): 11 s on 16 vCPUs (Intel Xeon).", "r²SCAN+rVV10 single point with band energies, 2 runs (9 atoms, 48 k-points): 9 s (bands at 39 k-points) and 10 s (bands at 30 k-points) on 4 vCPUs (AMD EPYC).", "Together these used 22 vCPU-minutes."]}}